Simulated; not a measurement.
{"material": "amorphous SiO₂/largely crystalline HfO₂ with an oxide layer of 75% Ag and 25% Be", "family": "dipole layers between amorphous silica and largely crystalline hafnia", "design": {"dopant": "Be", "codopant": "Ag", "share": 75}, "added_cations_1e14_per_cm2": {"Ag": 5.44, "Be": 1.81}, "method": "Learned potentials made this structure. NEP89 quenched the two films, and PET-MAD relaxed them, and then, with every mass set to 25 u, melted the middle of the stack at 5000 K, held it at 3200 K for 4.5 ps, cooled it to 1400 K in 9 ps and then to 100 K, and relaxed it. r²SCAN at 500 eV (PAW, Γ point, dipole correction) then relaxed it for up to 12 steps, towards 0.12 eV/Å. Atoms tagged 0 stayed where the potentials put them, and those tagged 2 moved as one body. The undoped stacks' and crystalline oxides' values were calculated beforehand in the DFT code, with the same PAW files. A threshold shift is the vacuum step of a blank, which is the same stack with a layer of HfO₂, less this stack's.", "check_against_measurements": "This method missed its check: for six elements, differences between mean shifts were 0.32 V off, where 0.25 was allowed and predicting no change gives 0.44. That supports a large change's direction, and not its size. The other quantities are unchecked. No measured shift was compared for Ag. No measured shift was compared for Be.", "limits": "There is no silicon channel, gate metal or fixed charge, and the layer was put at the interface by hand. The potentials have no explicit long-range electrostatics. PET-MAD's energies favour large dipoles more than r²SCAN's do, so it probably exaggerates differences between layers. The slab's free faces can set its gap. The melt's height is fixed by an assumed volume for each oxide, which the added thickness mostly repeats.", "note": "This is one small glass. Its step scatters from glass to glass by 0.6 to 1.2 V, depending on the layer, so only the mean of many is a prediction. A state's shares are as the DFT code divides it among the atoms, and another division would give other shares.", "zero_of_the_shifts": "The blank only adds HfO₂ to HfO₂, which should shift nothing, yet its vacuum step lies 0.26 ± 0.05 V from that of the stack with no layer, for an unknown cause. So the zero of these shifts is unsure by about that much, and those from the blank were mostly more negative than the measured ones.", "threshold_shift_of_all_cells_V": {"mean": -0.872, "standard_error": 0.078, "cells": 122, "mean_from_the_stack_with_no_layer": -0.612}, "r2SCAN": {"vacuum_step_hafnia_less_silica_eV": -0.797, "slab_gap_eV": 2.394, "highest_filled_state_shares": {"O": 0.41, "Si": 0.01, "Hf": 0.02, "Ag": 0.56, "Be": 0.0}, "lowest_empty_state_shares": {"O": 0.37, "Si": 0.02, "Hf": 0.04, "Ag": 0.56, "Be": 0.0}, "threshold_shift_V": -1.033, "largest_force_left_eV_per_angstrom": 0.094, "dopants": {"Ag": {"effective_coordination_number": 2.18, "oxygen_bond_angstrom": 2.174, "share_of_its_oxygens_on_Si": 0.45, "share_of_its_oxygens_on_Hf": 0.64}, "Be": {"effective_coordination_number": 3.48, "oxygen_bond_angstrom": 1.598, "share_of_its_oxygens_on_Si": 0.43, "share_of_its_oxygens_on_Hf": 0.57}}, "Si_O_Si_bridges": 45, "oxygens_on_one_Si": 6, "O_O_bonds": 0}, "structure_from_the_learned_potentials": {"cell_angstrom": [10.5, 10.5, 28.0], "elements": "O O Si O O Si O O O O Si Si O Si O O Si Si Si O Si O O O Si Si O O O O Si Si O O O O Si O O O O O Si O Si Si O Si O O O O Si O O O O O O O O Si O Si Si Si O O Si O O O O O Hf O O O O O O Hf Hf Hf Hf O Hf Hf O O O O O O O Hf O Hf O O O O O O Hf O Hf Hf O O Hf O Hf O O O O O Hf Hf Hf O O Hf O O O Hf O O O Hf Hf O O Hf O O O O Hf Hf O O O Ag Ag Be Ag O Ag Ag O Be O O Ag", "tags": "1001110011011110011100101001010001101000000101000011000101100111111101012112212121111221111122222121122112221122212211111111222211122122121122221111111111111", "positions_angstrom": [[8.835, 4.02, 12.065], [4.109, 6.675, 7.266], [1.584, 4.051, 7.789], [9.18, 9.404, 11.896], [6.936, 5.546, 11.135], [1.512, 4.201, 10.95], [2.352, 7.379, 5.513], [8.678, 5.124, 7.406], [3.444, 1.993, 9.981], [8.781, 3.466, 9.506], [1.629, 8.667, 6.234], [8.274, 5.612, 12.006], [0.532, 7.836, 12.742], [1.754, 8.769, 9.429], [6.794, 10.391, 11.978], [1.655, 8.47, 7.86], [7.398, 9.168, 8.322], [4.354, 1.393, 13.756], [8.166, 10.43, 11.146], [2.908, 3.8, 11.656], [3.836, 0.393, 6.091], [2.869, 3.189, 7.321], [5.105, 8.286, 11.712], [0.127, 3.354, 7.625], [3.844, 7.318, 11.364], [7.943, 5.652, 6.042], [7.91, 9.407, 5.222], [0.318, 8.478, 10.11], [6.96, 10.434, 7.402], [2.881, 7.92, 10.208], [5.672, 6.67, 7.686], [6.789, 10.482, 5.781], [5.194, 10.15, 5.541], [2.22, 10.315, 9.522], [2.773, 1.464, 14.051], [5.534, 3.272, 6.448], [10.074, 8.062, 11.489], [0.074, 8.82, 5.746], [6.182, 8.06, 8.382], [6.534, 6.389, 6.355], [7.602, 4.289, 5.17], [2.514, 9.981, 5.839], [3.943, 3.288, 6.092], [4.795, 10.38, 10.242], [9.007, 8.393, 5.948], [5.265, 9.898, 11.736], [3.984, 0.674, 7.697], [2.973, 6.073, 6.26], [8.116, 2.613, 7.073], [3.692, 1.853, 5.337], [0.436, 2.946, 11.058], [1.734, 4.429, 9.362], [9.042, 3.619, 7.921], [3.614, 4.779, 5.438], [7.008, 1.477, 5.137], [4.42, 5.976, 10.72], [8.846, 6.849, 5.395], [3.006, 7.025, 12.711], [8.081, 5.964, 13.559], [8.65, 8.45, 7.546], [5.913, 5.393, 8.654], [3.637, 0.564, 9.294], [8.766, 1.433, 11.178], [9.334, 2.932, 10.924], [4.121, 2.892, 11.135], [5.693, 5.144, 10.227], [9.095, 6.79, 11.247], [5.371, 3.592, 10.398], [7.038, 2.917, 5.907], [7.89, 9.786, 9.706], [1.665, 5.462, 7.011], [4.794, 2.255, 12.445], [0.426, 5.971, 22.857], [6.917, 3.566, 16.696], [2.777, 4.258, 18.698], [8.066, 7.712, 20.848], [5.345, 0.717, 21.043], [1.002, 0.448, 17.753], [8.11, 2.46, 22.802], [6.609, 9.112, 18.563], [0.42, 2.471, 22.862], [5.089, 9.269, 16.958], [2.854, 7.614, 18.727], [0.118, 6.056, 17.769], [1.885, 0.709, 15.634], [0.418, 9.474, 22.863], [6.818, 4.212, 22.43], [7.847, 7.583, 18.761], [9.181, 9.416, 19.2], [4.031, 2.503, 19.191], [1.574, 5.97, 19.133], [1.329, 4.434, 17.206], [8.066, 4.21, 20.844], [8.11, 9.457, 22.808], [5.345, 4.217, 21.04], [1.568, 7.722, 22.434], [0.095, 0.719, 21.046], [2.714, 0.973, 18.747], [2.816, 7.728, 20.847], [3.136, 1.809, 16.924], [0.431, 9.768, 15.462], [8.066, 0.709, 20.85], [5.345, 7.72, 21.042], [9.173, 2.442, 19.056], [5.197, 2.576, 17.132], [0.093, 7.722, 21.047], [4.23, 2.468, 21.329], [6.816, 7.712, 22.432], [5.264, 1.818, 15.033], [4.385, 4.469, 17.399], [1.566, 0.722, 22.437], [8.115, 5.956, 22.803], [9.481, 2.466, 21.331], [5.682, 0.632, 17.573], [5.669, 2.465, 22.857], [2.861, 9.473, 22.807], [0.351, 2.123, 15.671], [8.663, 0.413, 17.093], [7.784, 4.094, 18.55], [10.15, 9.452, 17.29], [0.103, 2.745, 17.554], [9.129, 7.586, 17.169], [1.478, 2.626, 19.041], [7.5, 0.594, 18.708], [2.816, 4.22, 20.844], [2.866, 5.972, 22.798], [2.864, 2.475, 22.805], [9.483, 5.966, 21.33], [3.333, 9.758, 16.059], [6.659, 5.936, 18.388], [4.404, 7.364, 17.395], [9.479, 9.469, 21.334], [6.815, 0.712, 22.434], [6.618, 2.483, 18.86], [5.672, 5.966, 22.854], [4.233, 5.969, 21.325], [9.24, 5.974, 19.248], [0.095, 4.217, 21.046], [4.052, 5.947, 19.294], [3.598, 9.538, 19.03], [1.571, 4.219, 22.432], [4.229, 9.469, 21.332], [5.668, 9.465, 22.86], [2.816, 0.726, 20.85], [0.983, 5.466, 11.749], [7.494, 4.637, 15.06], [9.784, 3.158, 14.117], [5.038, 5.895, 17.988], [7.346, 0.735, 15.244], [9.367, 4.385, 17.265], [9.315, 9.252, 14.191], [7.149, 7.565, 14.501], [6.328, 9.086, 15.508], [1.501, 6.663, 12.509], [1.165, 7.942, 17.633], [4.526, 10.371, 13.097], [3.147, 8.412, 14.394]]}, "structure_after_r2SCAN": {"cell_angstrom": [10.5, 10.5, 28.0], "elements": "O O Si O O Si O O O O Si Si O Si O O Si Si Si O Si O O O Si Si O O O O Si Si O O O O Si O O O O O Si O Si Si O Si O O O O Si O O O O O O O O Si O Si Si Si O O Si O O O O O Hf O O O O O O Hf Hf Hf Hf O Hf Hf O O O O O O O Hf O Hf O O O O O O Hf O Hf Hf O O Hf O Hf O O O O O Hf Hf Hf O O Hf O O O Hf O O O Hf Hf O O Hf O O O O Hf Hf O O O Ag Ag Be Ag O Ag Ag O Be O O Ag", "tags": "1001110011011110011100101001010001101000000101000011000101100111111101012112212121111221111122222121122112221122212211111111222211122122121122221111111111111", "positions_angstrom": [[8.76, 4.054, 12.017], [4.109, 6.675, 7.266], [1.584, 4.051, 7.789], [9.149, 9.434, 11.902], [6.848, 5.589, 11.137], [1.44, 4.172, 10.932], [2.352, 7.379, 5.513], [8.678, 5.124, 7.406], [3.4, 2.016, 9.913], [8.736, 3.459, 9.489], [1.629, 8.667, 6.234], [8.193, 5.641, 11.995], [0.505, 7.808, 12.705], [1.699, 8.789, 9.427], [6.709, 10.336, 11.987], [1.655, 8.47, 7.86], [7.398, 9.168, 8.322], [4.027, 1.258, 13.658], [8.097, 10.427, 11.168], [2.832, 3.785, 11.646], [3.836, 0.393, 6.091], [2.869, 3.189, 7.321], [5.063, 8.224, 11.648], [0.127, 3.354, 7.625], [3.78, 7.276, 11.324], [7.943, 5.652, 6.042], [7.91, 9.407, 5.222], [0.257, 8.501, 10.094], [6.96, 10.434, 7.402], [2.809, 7.937, 10.214], [5.672, 6.67, 7.686], [6.789, 10.482, 5.781], [5.194, 10.15, 5.541], [2.165, 10.336, 9.506], [2.428, 1.278, 13.86], [5.534, 3.272, 6.448], [10.026, 8.088, 11.486], [0.074, 8.82, 5.746], [6.182, 8.06, 8.382], [6.534, 6.389, 6.355], [7.602, 4.289, 5.17], [2.514, 9.981, 5.839], [3.943, 3.288, 6.092], [4.741, 10.364, 10.217], [9.007, 8.393, 5.948], [5.18, 9.839, 11.701], [3.984, 0.674, 7.697], [2.973, 6.073, 6.26], [8.116, 2.613, 7.073], [3.692, 1.853, 5.337], [0.366, 2.916, 11.026], [1.716, 4.421, 9.358], [9.042, 3.619, 7.921], [3.614, 4.779, 5.438], [7.008, 1.477, 5.137], [4.326, 5.951, 10.624], [8.846, 6.849, 5.395], [2.949, 6.928, 12.658], [7.965, 5.946, 13.556], [8.65, 8.45, 7.546], [5.913, 5.393, 8.654], [3.594, 0.565, 9.278], [8.651, 1.451, 11.2], [9.263, 2.93, 10.915], [4.039, 2.876, 11.115], [5.636, 5.133, 10.216], [9.017, 6.83, 11.256], [5.332, 3.584, 10.457], [7.038, 2.917, 5.907], [7.854, 9.788, 9.716], [1.665, 5.462, 7.011], [4.606, 2.139, 12.414], [-0.104, 5.851, 22.704], [6.427, 3.496, 16.552], [2.27, 4.136, 18.54], [7.536, 7.592, 20.696], [4.815, 0.597, 20.891], [0.523, 0.341, 17.606], [7.58, 2.341, 22.65], [6.124, 9.002, 18.437], [-0.11, 2.351, 22.709], [4.615, 9.145, 16.879], [2.344, 7.494, 18.584], [-0.381, 5.933, 17.618], [1.466, 0.614, 15.462], [-0.112, 9.354, 22.711], [6.288, 4.092, 22.277], [7.362, 7.476, 18.608], [8.694, 9.296, 19.035], [3.528, 2.382, 19.042], [1.059, 5.848, 18.979], [0.83, 4.309, 17.054], [7.536, 4.09, 20.692], [7.58, 9.338, 22.656], [4.815, 4.097, 20.887], [1.038, 7.602, 22.282], [-0.435, 0.599, 20.893], [2.225, 0.85, 18.593], [2.286, 7.608, 20.695], [2.664, 1.712, 16.778], [0.002, 9.68, 15.312], [7.536, 0.589, 20.697], [4.815, 7.6, 20.889], [8.656, 2.302, 18.907], [4.727, 2.474, 17.01], [-0.437, 7.602, 20.895], [3.7, 2.348, 21.176], [6.286, 7.593, 22.28], [4.857, 1.676, 14.975], [3.891, 4.36, 17.26], [1.036, 0.602, 22.285], [7.585, 5.836, 22.65], [8.951, 2.346, 21.179], [5.228, 0.523, 17.438], [5.139, 2.345, 22.704], [2.331, 9.353, 22.655], [-0.06, 2.029, 15.522], [8.198, 0.32, 16.939], [7.279, 4.007, 18.405], [9.686, 9.341, 17.128], [-0.395, 2.6, 17.423], [8.638, 7.472, 17.004], [0.979, 2.504, 18.891], [7.031, 0.511, 18.563], [2.286, 4.1, 20.691], [2.336, 5.852, 22.646], [2.334, 2.355, 22.653], [8.953, 5.846, 21.178], [2.869, 9.682, 15.988], [6.15, 5.841, 18.245], [3.897, 7.246, 17.263], [8.949, 9.349, 21.182], [6.285, 0.592, 22.282], [6.123, 2.394, 18.717], [5.142, 5.846, 22.701], [3.703, 5.849, 21.173], [8.732, 5.86, 19.087], [-0.435, 4.097, 20.893], [3.534, 5.827, 19.145], [3.113, 9.413, 18.89], [1.041, 4.1, 22.28], [3.699, 9.349, 21.18], [5.138, 9.345, 22.708], [2.286, 0.606, 20.698], [0.877, 5.434, 11.706], [7.158, 4.587, 14.978], [9.532, 3.188, 14.016], [4.53, 5.787, 17.848], [6.888, 0.484, 15.083], [8.874, 4.255, 17.128], [8.833, 9.027, 14.179], [6.737, 7.397, 14.395], [5.766, 8.84, 15.38], [1.436, 6.617, 12.449], [0.668, 7.832, 17.493], [4.336, 10.257, 13.014], [2.886, 8.323, 14.326]]}, "run_times": ["melt and quench of 2 cells with the learned potential PET-MAD, 64 runs (157 atoms): 2,013 to 5,368 s each on 4 vCPUs (AMD EPYC, Intel Xeon).", "r²SCAN relaxation, 124 runs (157 atoms): 107 to 749 s each on 16 vCPUs (AMD EPYC, Intel Xeon).", "HSE06 single point, 4 runs (157 atoms): 592 to 692 s each on 16 vCPUs (AMD EPYC)."]}